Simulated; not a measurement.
{"formula": "Na2PaU2Se6", "space_group": "C2/m", "property": "effective masses", "method": {"name": "r²SCAN+rVV10 without spin–orbit coupling or phonons, as the bare bands' conductivity masses, averaged over each edge's carriers at 300 K", "program": "The DFT code and BoltzTraP2 26.3.1", "known_error": "We have no test on magnets or on bands as narrow as its holes', whose masses depend strongly on the functional, and whose real carriers often hop as small polarons."}, "notes": ["A carrier's mass is the harmonic mean over directions.", "The distance to the next band is the least at one k-point, among the states within 0.1 eV of the edge.", "A density-of-states mass is that of one band with both spins which would hold as many carriers.", "The moments are held in their order, which a real crystal may have lost at 300 K. Another order, even of nearly the same energy, can halve or double a heavy mass.", "In reality an actinide's 5f bands are much changed by spin–orbit coupling and by correlation, which are left out, so the figures for any edge that is made of them are only a rough guide.", "Coordinates of k are in the reciprocal axes of the conventional cell.", "The remaining notes are on the crystal's structure and ground state.", "Few compounds of Pa have been made, so a missing competing phase is likelier than usual.", "A partly filled 5f shell has several states in r²SCAN, and a calculation can end in one that is up to 0.1 eV per atom above the lowest, with another gap and another ranking of the magnetic orders.", "The ground state's moments on protactinium and uranium are the spins alone, without the orbital moments that spin–orbit coupling brings. The real moments on protactinium and uranium, and their order, may be quite different, or they may vanish.", "r²SCAN puts the filled 5f levels of protactinium and uranium too high and the empty ones too low, so the real gap may be much wider than r²SCAN's.", "The ground state's two gaps alone don't show whether spin–orbit coupling has inverted the bands.", "With spin–orbit coupling a gap in r²SCAN+rVV10 is usually too narrow, unless the bands are inverted, so it needn't be nearer the real one than the gap without.", "r²SCAN+rVV10 can choose the wrong magnetic order, or give one to a crystal that really has none."], "caution": "Some of these results are doubtful; see the notes after them.", "values": {"electron_mass_mₑ": 0.52, "electron_masses_by_direction_mₑ": {"along b": 0.44, "along a": 0.44, "normal to the ab plane": 0.85}, "electron_density_of_states_mass_mₑ": 0.71, "effective_density_of_conduction_states_at_300_K_per_cm3": 1.5e+19, "conduction_bottom_at": "zone-boundary point k = (0, 1, 0)", "distance_to_the_next_conduction_band_of_its_spin_eV": 0.21, "distance_to_the_conduction_bottom_of_the_other_spin_eV": 0.5, "hole_mass_mₑ": 6.5, "hole_masses_by_direction_mₑ": {"along b": 4.6, "along a": 4.7, "normal to the ab plane": 37}, "hole_density_of_states_mass_mₑ": 11, "effective_density_of_valence_states_at_300_K_per_cm3": 8.7e+20, "valence_top_at": "zone-boundary point k = (0, 1, 0.5)", "distance_to_the_next_valence_band_of_its_spin_eV": 0.0, "distance_to_the_valence_top_of_the_other_spin_eV": 2.1}, "structure": {"cell": {"a": 7.275, "b": 12.532, "c": 7.298, "beta": 109.32}, "sites": [["Na", "4g", 0, 0.1686, 0], ["Pa", "2c", 0, 0, 0.5], ["U", "4h", 0, 0.335, 0.5], ["Se", "4i", 0.2456, 0, 0.2625], ["Se", "8j", 0.2415, 0.1647, 0.7359]], "relaxed_in": "r²SCAN+rVV10", "starting_structure": "a calculated one from the Alexandria database"}, "ground_state": {"method": "r²SCAN+rVV10", "program": "dft", "energy_above_hull_meV_per_atom": 50, "magnetic_order": "ferromagnetic", "kind_of_order_is_decided_in_this_method": false}, "notes_on_the_results": {"notes": ["Spin–orbit coupling, which is left out, takes much of r²SCAN+rVV10's gap, so the real masses may be far from these, and even several times lighter.", "The gap of these bands, 0.26 eV, is well under HSE06's, 0.81, so their edges may be other states than the real ones, or have other shapes.", "The remaining notes are on the crystal's structure and ground state.", "The magnetic order is undecided, since the lowest states are too close to rank with confidence.", "The gap depends on the order: in r²SCAN+rVV10 and on the same k-points, another state, with opposed spins and no net moment, has a gap that is 0.13 eV wider."]}, "run_times": {"this_property": ["r²SCAN+rVV10 single point with band energies, 7 runs (11 atoms, 120 k-points, spin-polarised): from 93 s (bands at 291 k-points) to 3.8 min (bands at 320 k-points) on 16 vCPUs, summing to 19 min.", "BoltzTraP2, band interpolation and Boltzmann transport (11 atoms, 11 bands, 683 irreducible k-points): 32 s on 4 vCPUs (AMD EPYC).", "Together these used 5.2 vCPU-hours."]}}